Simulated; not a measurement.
{"formula": "Ag2ZnMnO4", "space_group": "P2/m", "property": "surface energy and band edges", "of": {"face": "(1 0 0)", "terminations": ["O, with AgMn at 0.42 Å beneath it as cut", "O, with AgZn at 0.69 Å beneath it as cut"]}, "method": {"name": "r²SCAN+U (U = 1.7 eV on Mn) on a slab, with HSE06 for the band edges that are marked so", "program": "dft"}, "notes": ["The slab's two sides differ, so its energy and stress are their means, and any pair of numbers is in the order of the terminations.", "With a U, the d or f electrons at a face may have several states, and no other was sought.", "The slab is bare and stoichiometric. A learned potential (PET-OMat) chose its cut and starting positions, from which r²SCAN+U relaxed it, with its middle held.", "The remaining notes are on the crystal's structure and ground state.", "In our tests on oxides, the gap in r²SCAN with a U missed measured ones by 0.5 eV on average, and was about as often too wide as too narrow.", "r²SCAN+U can choose the wrong magnetic order, or give one to a crystal that really has none."], "caution": "Some of these results are doubtful; see the notes after them.", "values": {"mean_surface_energy_J_per_m2": null, "ionisation_energy_eV": null, "electron_affinity_eV": null}, "structure": {"cell": {"a": 5.283, "b": 2.961, "c": 6.43, "beta": 106.79}, "sites": [["Ag", "1a", 0, 0, 0], ["Ag", "1e", 0.5, 0.5, 0], ["Zn", "1f", 0, 0.5, 0.5], ["Mn", "1g", 0.5, 0, 0.5], ["O", "2m", 0.136, 0, 0.3385], ["O", "2n", 0.4173, 0.5, 0.6634]], "relaxed_in": "r²SCAN+U (U = 1.7 eV on Mn)", "starting_structure": "a calculated one, made by putting other elements into a structure from the Materials Project or the Crystallography Open Database and relaxing it with the learned potential PET-OMat", "slab": {"atoms": 64, "thickness_A": 20.2, "surface_cell": {"a": 2.96, "b": 12.86, "gamma": 90.0}}}, "ground_state": {"method": "r²SCAN+U", "program": "dft", "energy_above_hull_meV_per_atom": 0, "magnetic_order": "antiferromagnetic"}, "notes_on_the_results": {"notes": ["The slab, or the cell that it's set against, may not have kept the crystal's state of spins and orbitals, since the slab has under a quarter of that cell's gap. So its figures are unreliable, and none is given as a value.", "The cut breaks 5.3 Mn–O (1.90 Å) and 5.3 Zn–O (2.15 Å) bonds per nm², besides 10.5 Ag–Ag (3.03 Å) contacts, for the two new faces together."], "on_the_method": {"known_error": "None applies, since it gives no value."}}, "run_times": {"this_property": ["The learned potential PET-OMat, first guess at the structure, which DFT may not use (16 atoms): 10 s on 4 vCPUs (Intel Xeon).", "The learned potential PET-OMat, screening and relaxations of candidate slabs, 5 runs: from 37 s (at most 96 atoms, 1 face) to 3.5 min (at most 179 atoms, 1 face) on 16 vCPUs, summing to 12 min.", "r²SCAN+U relaxation in a fixed cell, 8 runs (spin-polarised, cell with vacuum): from 97 s (80 atoms, 8 k-points, 8 steps) to 5.8 min (96 atoms, 24 k-points, 5 steps) on 16 vCPUs (AMD EPYC), summing to 25 min.", "r²SCAN+U single point, 21 runs (spin-polarised): from 14 s (16 atoms, 150 k-points) to 8.4 min (96 atoms, 48 k-points, cell with vacuum) on 16 vCPUs, summing to 58 min.", "r²SCAN+U single point (16 atoms, 168 k-points, spin-polarised): 48 s on 4 vCPUs (AMD EPYC 9R45).", "r²SCAN+U single point with band energies, 2 runs (spin-polarised): 12 s (16 atoms, 120 k-points, bands at 1 k-point) and 6.1 min (128 atoms, 12 k-points, bands at 17 k-points, cell with vacuum) on 16 vCPUs (AMD EPYC).", "r²SCAN+U single point with band energies (16 atoms, 36 k-points, bands at 1 k-point, spin-polarised): 26 s on 4 vCPUs (Intel Xeon).", "HSE06 single point with band energies (16 atoms, 36 k-points, bands at 7 k-points, spin-polarised): 38 s on 16 vCPUs (AMD EPYC).", "HSE06 single point, 3 runs (spin-polarised, cell with vacuum): from 8.4 min (64 atoms, 9 k-points) to 18 min (48 atoms, 14 k-points) on 16 vCPUs, summing to 43 min.", "Together these used 39 vCPU-hours.", "These runs were for 4 cuts of its faces together."]}}